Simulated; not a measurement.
{"formula": "CuGaSnS4", "space_group": "I-4", "property": "dielectric response", "method": {"name": "r²SCAN perturbation theory, at 0 K", "program": "dft", "known_error": "In our tests against measurements, in r²SCAN, electronic permittivities over 5, in transition metals' compounds, were typically 16% too high (12 crystals), and static ones under 20 in those compounds were 13% off (10, mostly measured at room temperature)."}, "notes": ["In our tests on crystals that have gaps under 1.5 eV and no Pb or Bi, the electronic permittivity was up to 40% off.", "Our six compounds of Cu had electronic permittivities 15 to 38% too high.", "The indices and the reflectance, at normal incidence, hold well below the gap and above the vibrations, and the polarisability is by Clausius and Mossotti's relation. A single permittivity is a mean over directions, and the single index and the reflectance follow from the mean electronic permittivity. The principal indices are listed lowest first, and the birefringence is their spread.", "Tensors have x along a and y in the plane of a and b, and a Born tensor is that of the atom at its site's listed position, with a row for each direction of the field.", "The listed frequencies are harmonic, at Γ and transverse, with each degenerate set given once. Stability away from Γ wasn't calculated.", "The static permittivity is for a cell that keeps its shape, so it leaves out any part from a piezoelectric strain.", "The values leave out spin–orbit coupling.", "The remaining notes are on the crystal's structure and ground state.", "r²SCAN puts Cu's and Ag's filled d levels too high, so such a compound's gap is typically 0.6 to 1.1 eV too narrow, and can close."], "caution": "Some of these results are doubtful; see the notes after them.", "structure": {"cell": {"a": 5.425, "c": 10.465}, "sites": [["Cu", "2a", 0, 0, 0], ["Ga", "2c", 0, 0.5, 0.25], ["Sn", "2b", 0, 0, 0.5], ["S", "8g", 0.2387, 0.2416, 0.8676]], "relaxed_in": "r²SCAN", "starting_structure": "a calculated one, made by putting other elements into a structure from the Materials Project or the Crystallography Open Database and relaxing it with the learned potential PET-OMat"}, "values": {"static_permittivity": 9.94, "electronic_permittivity": 7.21, "ionic_permittivity": 2.74, "refractive_index": 2.68, "principal_refractive_indices": [2.632, 2.711, 2.711], "birefringence": 0.079, "reflectance_below_the_gap": 0.209, "electronic_polarisability_Å3_per_formula_unit": 24.8, "static_permittivity_tensor": [[9.59, 0, 0], [0, 9.59, 0], [0, 0, 10.7]], "electronic_permittivity_tensor": [[7.35, 0, 0], [0, 7.35, 0], [0, 0, 6.93]], "born_charges_e": [{"site": "Cu", "mean": 0.64, "tensor": [[0.65, -0.11, 0], [0.11, 0.65, 0], [0, 0, 0.63]]}, {"site": "Ga", "mean": 2.71, "tensor": [[2.39, 0.52, 0], [-0.52, 2.39, 0], [0, 0, 3.34]]}, {"site": "Sn", "mean": 3.23, "tensor": [[3.32, -0.59, 0], [0.59, 3.32, 0], [0, 0, 3.05]]}, {"site": "S", "mean": -1.65, "tensor": [[-1.28, -0.08, -0.05], [-0.17, -1.9, -0.87], [0.23, -0.69, -1.76]]}], "infrared_active_frequencies_cm-1": [90, 95, 115, 163, 208, 215, 322, 324, 348, 351], "permittivity_that_each_adds": [0.11, 0.22, 0.14, 0.23, 0.33, 0.23, 0.87, 0.3, 0.14, 0.17], "other_optical_frequencies_cm-1": [214, 301, 345], "highest_polar_longitudinal_frequency_cm-1": 375}, "ground_state": {"method": "r²SCAN", "program": "dft", "energy_above_hull_meV_per_atom": 32, "magnetic_order": "none"}, "notes_on_the_results": {"notes": ["The k-mesh may be coarse for the vibrations. It wasn't refined further, since a small error in their forces would change the static permittivity by under 4%.", "The least direct gap is only 1.29 eV in r²SCAN, whose gaps are usually too narrow, so the electronic permittivity and the figures that grow with it may be too large. In our tests r²SCAN's ε∞ was 7% above measurement in GaAs, but 29% in Cu₂O, whose band edge has d states.", "Of the 2.74 that the ions add to the mean permittivity, 0.87 comes from the vibration at 322 cm⁻¹ (kinetic energy 69% S, 17% Sn and 14% Ga), 0.33 from that at 208 cm⁻¹ (60% S, 26% Cu and 13% Sn) and 0.30 from that at 324 cm⁻¹ (80% S and 20% Ga). The lowest vibration that adds 0.1 or more is at 90 cm⁻¹ (54% Cu, 30% S and 12% Ga), and adds 0.11. The polar vibrations' mean frequency, weighted by what each adds and taken over inverse squares, is 180 cm⁻¹.", "The lowest optical vibration's kinetic energy is 54% Cu, 30% S and 12% Ga, and the highest one's 85% S and 15% Sn."]}, "run_times": {"this_property": ["r²SCAN DFPT Γ-point phonons, permittivity and Born charges with their ground state (7 atoms, 128 k-points, further k-points of its own for the field's response): 60 s on 4 vCPUs (AMD EPYC)."]}}